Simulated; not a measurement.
{"formula": "La3Ti2O7", "space_group": "Fmmm", "property": "band gap", "method": {"name": "HSE06, without phonons or spin–orbit coupling", "program": "dft", "known_error": "In our tests HSE06 left no gap in two magnets that are measured to have one of about 1 eV or more."}, "notes": ["The calculation keeps the crystal's symmetry, so it could miss a gap that needs orbitals or charges to order, or atoms to pair.", "The remaining notes are on the crystal's structure and ground state.", "r²SCAN+U can choose the wrong magnetic order, or give one to a crystal that really has none.", "A U can give moments to a compound with one d electron that really has none, as it does the metal SrVO₃, and VO₂, whose ions really pair.", "With a U, an order of the d orbitals can distort a crystal far more than it really does."], "caution": "The crystal's structure or ground state is in some doubt; see the notes after the results.", "values": {"band_gap_eV": 0.0, "sizes_of_the_largest_moments_within_atomic_spheres_μB": {"Ti": 0.61}}, "structure": {"cell": {"a": 5.434, "b": 5.735, "c": 20.561}, "sites": [["La", "4a", 0, 0, 0], ["La", "8i", 0, 0, 0.1843], ["Ti", "8i", 0, 0, 0.4021], ["O", "4b", 0, 0, 0.5], ["O", "8i", 0, 0, 0.2973], ["O", "16j", 0.25, 0.25, 0.0977]], "relaxed_in": "r²SCAN+U (U = 1.4 eV on Ti)", "starting_structure": "a calculated one from the Alexandria database"}, "ground_state": {"method": "r²SCAN+U", "program": "dft", "energy_above_hull_meV_per_atom": 104, "band_gap_eV": 0.0, "magnetic_order": "antiferromagnetic"}, "notes_on_the_results": {"notes": ["The remaining notes are on the crystal's structure and ground state.", "The crystal's relaxation began in space group I4/mmm with 12 atoms in the primitive cell, and didn't keep that symmetry.", "The lowest calculated mixture of competing phases rests on the fitted energy of Ti, with which that metal's compounds are usually off by 0.1 eV for each of its atoms, and seldom by over 0.3. Alloys and other metal-rich compounds of Ti are left out in r²SCAN+U, and one of them might lower the mixture.", "The crystal comes out as a metal with its U, which suits insulators: a U favours moments, and an order of charges or orbitals that would open a gap can be missed."]}, "run_times": {"this_property": ["HSE06 single point with band energies (24 atoms, 60 k-points, bands at 6 k-points, spin-polarised): 29 min on 16 vCPUs (AMD EPYC).", "HSE06 single point with band energies (24 atoms, 60 k-points, bands at 6 k-points, spin-polarised): 7.8 min on 32 vCPUs (AMD EPYC).", "PBEsol+U single point, 2 runs (24 atoms, 15 k-points, spin-polarised): 11 to 12 s each on 4 vCPUs (AMD EPYC).", "PBEsol+U search for the lowest filling of the orbitals (24 atoms, 15 k-points, spin-polarised, light settings): 58 s on 4 vCPUs (AMD EPYC).", "Together these used 12 vCPU-hours."]}}